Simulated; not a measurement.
{"formula": "CaReN2", "space_group": "P4/mmm", "property": "optical response and colour of a metal", "method": {"name": "r²SCAN", "program": "dft", "known_error": "In our tests on 21 metals, its reflectance near 633 nm missed the measured one by 4 percentage points in the median, but by 19 to 28 in copper, TiN and AuAl₂, and in an earlier test by 38 in VN."}, "notes": ["The spectrum is that of independent particles, without local fields or spin–orbit coupling. The free electrons' damping isn't calculated, but taken as 0.1 eV. The transitions between bands are smeared by 0.1 eV, and their lifetimes, which would smooth peaks and dips, are left out.", "A reflectance is a flat surface's at normal incidence, and the colour is that of its mirror reflection in daylight. They and ε are means over polarisations. The film is free-standing and has that mean ε, and the sunlight is AM1.5G. The sphere is far smaller than the wavelength, and a value for a range is a mean over photon energy. The dip is the lowest clear local minimum from 390 to 750 nm, and its place is only rough.", "The lowest plasmon is taken as the first energy at which ε₁ rises through zero with an ε₂ under 2, or under 5 if that zero is sharp. The strongest peak of energy loss can lie far higher."], "values": {"unscreened_plasma_energy_of_free_electrons_eV": 6.68, "least_unscreened_plasma_energy_over_polarisations_eV": 4.62, "polarisation_of_plasmon_and_onset": "across c", "lowest_plasmon_eV": 5.5, "interband_onset_eV": null, "reflectance_percent": {"450 nm": 55, "550 nm": 54, "633 nm": 48, "650 nm": 48}, "permittivity_at_633_nm": {"ε1": 1.8, "ε2": 14}, "dip_in_reflectance": {"wavelength_nm": 690, "reflectance_percent": 46}, "interband_ε2": {"0.5 eV": 15, "0.75 eV": 7.3, "1 eV": 8.2, "1.25 eV": 9.4, "1.5 eV": 5.7, "2 eV": 14, "3 eV": 8.9, "5 eV": 2.9}, "colour_CIELAB": {"L*": 78, "a*": -5, "b*": -2, "C*": 5}, "sunlight_absorbed_by_an_opaque_piece_percent": 37, "daylight_through_a_10_nm_film_percent": 26, "width_of_hyperbolic_range_eV": 0.0, "absorption_of_a_small_sphere_in_water_um2_per_um3": {"400 to 700 nm": 20, "700 to 1350 nm": 8.1}, "mean_interband_ε2_from_800_to_2500_nm": 8.6}, "structure": {"cell": {"a": 3.907, "c": 3.243}, "sites": [["Ca", "1a", 0, 0, 0], ["Re", "1d", 0.5, 0.5, 0.5], ["N", "2e", 0, 0.5, 0.5]], "relaxed_in": "r²SCAN", "starting_structure": "a calculated one from the Alexandria database"}, "ground_state": {"method": "r²SCAN", "program": "dft", "energy_above_hull_meV_per_atom": 0, "magnetic_order": "none"}, "notes_on_the_results": {"notes": ["The free electrons' plasma energy is 6.68 eV (7.5 across c and 4.6 along c). The plasmon is given for light polarised across c, where the crystal conducts best. With the transitions between bands, the lowest plasmon lies at 5.50 eV, where that polarisation's ε₁ rises through zero and ε₂, with the free electrons' part, is 2.2. With such a loss a zero counts only if its width is under a fifth of its energy, and this one's width is 0.94 eV. By axis, the lowest plasmons are: 5.50 eV across c and 4.68 eV (a zero at 1.06 eV is too damped) along c.", "Up to 8 eV, the mean ε₂ of the transitions between bands has local peaks of 11 at 1.2 eV and 18 at 2.3 eV. For light polarised across c, the ε₂ of the transitions between bands is already over 1 at 0.3 eV, the lowest energy that is looked at, so no onset is given. A clear window, in which it stays under 1 just above the plasmon, is looked for only where the plasmon lies under 5 eV.", "At 633 nm, by axis, ε is −1.8 + 14i across c and 9.1 + 15i along c. Depending on the polarisation, it reflects 50% across c and 44% along c, a contrast of 6 points.", "Between 0.5 and 5 eV, a small sphere of it in water absorbs with its most prominent peak at 3.92 eV, where its cross-section for each volume is 91 μm² per μm³ and ε is −2.7 + 2.2i. The sphere's plasmon needs ε₁ near −3.5 and a small ε₂.", "From 1.46 eV to 2.33 eV, ε₁ is negative for one polarisation and positive for another, and that is the widest of several such stretches. But to count as hyperbolic it has to be larger in size than ε₂ in both, and no such range is 0.05 eV wide. Within that stretch it comes nearest at 1.60 eV, where ε is −8.0 + 8.0i across c and 6.7 + 6.4i along c."]}, "run_times": {"this_property": ["r²SCAN single point with independent-particle optics (4 atoms, 1,152 k-points, 576-point k-mesh for the optics, 47 bands, k·p interpolation between the k-points): 32 s on 4 vCPUs (Intel Xeon)."]}}